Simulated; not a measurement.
{"formula": "TeSe3O", "space_group": "P1", "property": "large polarons", "method": {"name": "r²SCAN+rVV10, by Fröhlich's model and Feynman's solution of it, from the band masses, the Born charges and the vibrations at Γ, with the response to a field in r²SCAN", "program": "dft", "known_error": "In our tests on six simple semiconductors and halides, the electrons' coupling lay within 20% of the value that follows from measurements in five (listed by Devreese, arXiv:cond-mat/0004497) and was half of it in CuCl (whose measured phonon we took from memory), and holes, edges of d or f bands and compounds of Pb, Bi or Po weren't tested."}, "notes": ["Spin–orbit coupling is left out. Where an edge is made of the levels of Te or Se, other than s levels, it can change that carrier's mass severalfold, and the other values change with the mass.", "Masses are in electron masses, at the polar phonons' energy from each band edge, and α is the Fröhlich coupling. The model leaves out short-range forces, which can trap a carrier whatever its α.", "Here k is in the reciprocal vectors of the cell that is given.", "The remaining notes are on the crystal's structure and ground state.", "The gap in r²SCAN+rVV10 is typically 20 to 30% too narrow, by our tests.", "With spin–orbit coupling a gap in r²SCAN+rVV10 is usually too narrow, so it needn't be nearer the real one than the gap without."], "caution": "Some of these results are doubtful; see the notes after them.", "structure": {"cell": {"a": 4.292, "b": 6.213, "c": 9.954, "alpha": 101.27, "beta": 98.02, "gamma": 95.71}, "sites": [["Te", "1a", 0, 0, 0], ["Te", "1a", 0.3267, 0.5529, 0.8576], ["Se", "1a", 0.1193, 0.5622, 0.3597], ["Se", "1a", 0.2708, 0.9002, 0.7171], ["Se", "1a", 0.2645, 0.2219, 0.4055], ["Se", "1a", 0.4219, 0.3339, 0.0748], ["Se", "1a", 0.8498, 0.7148, 0.5411], ["Se", "1a", 0.8767, 0.9728, 0.251], ["O", "1a", 0.3326, 0.8015, 0.0154], ["O", "1a", 0.7718, 0.6078, 0.887]], "relaxed_in": "r²SCAN+rVV10", "starting_structure": "a calculated one from the Alexandria database"}, "values": {"electron_frohlich_coupling": null, "electron_polaron_binding_meV": null, "electron_polaron_mass_m_e": null, "hole_frohlich_coupling": 2.0, "hole_polaron_binding_meV": 45, "hole_polaron_mass_m_e": 1.6, "mean_longitudinal_polar_phonon_meV": 22}, "ground_state": {"method": "r²SCAN+rVV10", "program": "dft", "energy_above_hull_meV_per_atom": 111, "magnetic_order": "none"}, "notes_on_the_results": {"notes": ["ε∞ is 8.71 and ε₀ is 19.7, and 1/ε∞ − 1/ε₀, as a mean over directions, is 0.0609. The longitudinal polar modes that screen most lie between 8 and 71 meV. One mean stands for them only roughly.", "Electrons, at a point near k = (0.18, 0.48, −0.35): the conductivity mass is 0.93, and α uses ⟨√m⟩² = 0.70. Summed over the polar modes, α is 1.35, and with a mean phonon of 22 meV the length √(ħ/2mω) is 15.8 Å. The polaron is bound by 30.1 meV, and its mass is 1.2. The conductivity mass and the polaron's mass are unsure, since they depend on how the band is interpolated and averaged between the calculated directions. None of these numbers for the electrons counts as a value, since in r²SCAN+rVV10 another valley at a point near k = (0.04, −0.51, 0.22), or a flat stretch of the band, lies within 0.05 eV of their edge, and the model leaves that out.", "Holes, at the zone-boundary point k = (0.5, −0.5, 0): the conductivity mass is 1.0, and α uses ⟨√m⟩² = 1.4. Summed over the polar modes, α is 2.00, and with a mean phonon of 22 meV the length √(ħ/2mω) is 11.2 Å. The polaron is bound by 44.6 meV, and its mass is 1.6. With the band's anisotropy, the coupling adds to the polaron's mass, to first order, as α = 2.49 would in a round band. By direction and band, the masses run from about 0.51 to 5.2 or more, so one mass stands for them only roughly.", "Each band within 0.12 eV of an edge is calculated out to 0.4 Å⁻¹ from it, and interpolated smoothly between the calculated directions. The conductivity mass is from the carriers' mean squared speed in those bands, by Boltzmann's weights. Their kT is set to two fifths of the phonons' energy, so that a parabolic band's current would be carried at that energy.", "For the coupling and the range of masses, a band is taken as a parabola in each direction, which understates α and the polaron's mass where it flattens further out. Where it doesn't reach the phonons' energy, the parabola is fitted where it comes nearest to that, and is rough. In the coupling, a split-off band counts by its Boltzmann factor at 300 K, or is left out if it's over 0.04 eV away and flat in some direction. A polaron's mass is the conductivity mass times the factor that Feynman's whole solution gives for the ellipsoid that best fits its band.", "With so narrow a calculated gap, ε∞ and a light band's mass can be far off, and the polarons' values with them."]}, "run_times": {"this_property": ["r²SCAN+rVV10 finite-difference Γ-point phonons with their ground state (10 atoms, 80 k-points): 3.4 min on 16 vCPUs (AMD EPYC).", "r²SCAN DFPT permittivity and Born charges with their ground state (10 atoms, 80 k-points, further k-points of its own for the field's response): 6 s on one H100 GPU.", "r²SCAN+rVV10 single point with band energies, 3 runs (10 atoms, 40 k-points): from 11 s (bands at 60 k-points) to 32 s (bands at 393 k-points) on 16 vCPUs (AMD EPYC), summing to 56 s.", "r²SCAN+rVV10 single point with band energies (10 atoms, 40 k-points, bands at 1 k-point): 14 s on 4 vCPUs (AMD EPYC).", "r²SCAN+rVV10 single point with band energies (10 atoms, 40 k-points, bands at 189 k-points): 11 s on 16 vCPUs (AMD EPYC).", "r²SCAN+rVV10 single point with band energies (10 atoms, 40 k-points, bands at 15 k-points): 22 s on 4 vCPUs (Intel Xeon Platinum 8259CL).", "Together these used 74 vCPU-minutes and 6 s of an H100."]}}